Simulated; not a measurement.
{"formula": "Cs5P5Se12", "space_group": "P-4", "property": "orbital make-up of the electronic states", "method": {"name": "r²SCAN+rVV10, with Löwdin's projections of the states", "program": "our DFT code", "known_error": "In our tests on 61 crystals, our DFT code and VASP agreed within 0.05 eV on a centre and 1 point on a share nine times in ten, but another choice of orbitals often changes a share by 10 to 60% of itself, and typically moves a centre by 0.1 eV, or by 0.3 for an early metal's d and 0.7 for a metal's p."}, "notes": ["Our DFT code projects the states on free atoms' orbitals, made orthogonal by Löwdin's method, and our own script averages over energy, so counts and shares are approximate.", "A shell's centre is the mean energy of the middle 80% of its filled states, over all its element's atoms, and its marks are the means around their 10% and 90% points. Its count includes its share of the bonds, so a formally empty shell has one too.", "Energies are from the valence-band top, and states are counted down to −17 eV. A shell may have gaps between its marks, so its centre is a mean and needn't be a level. Weight in a distant band can pull a mark far out, and the centre too.", "The shares of the highest filled and the lowest empty state are means over any states that are degenerate with them. Those within 0.3 eV can differ, since a flatter band nearby can outweigh that state.", "The rest of the states lies in shells that aren't named, such as most elements' outer s, or in no orbital, as between the atoms. Most metals' empty p shells aren't projected on, so their neighbours' counts and shares take in part of that weight.", "The empty d shell of Cs isn't projected on, so the other atoms' shares take in part of that weight.", "These states are calculated without spin–orbit coupling, which would split Cs 5p and Se 4p.", "The remaining notes are on the crystal's structure and ground state.", "The gap in r²SCAN+rVV10 is typically 20 to 30% too narrow, by our tests."], "structure": {"cell": {"a": 13.877, "c": 7.524}, "sites": [["Cs", "2e", 0, 0, 0.2478], ["Cs", "4h", 0.0334, 0.3239, 0.2541], ["Cs", "4h", 0.3141, 0.3455, 0.7299], ["P", "2g", 0, 0.5, 0.7555], ["P", "4h", 0.1132, 0.7444, 0.7469], ["P", "4h", 0.2016, 0.6066, 0.7328], ["Se", "4h", 0.0352, 0.314, 0.7487], ["Se", "4h", 0.1301, 0.5209, 0.9577], ["Se", "4h", 0.1487, 0.8231, 0.5071], ["Se", "4h", 0.151, 0.816, 0.9925], ["Se", "4h", 0.1629, 0.5335, 0.4888], ["Se", "4h", 0.3508, 0.6292, 0.782]], "relaxed_in": "r²SCAN+rVV10", "starting_structure": "a measured one from the Crystallography Open Database"}, "values": {"filled_shells": {"Cs 5p": {"electrons_per_atom": 6.0, "centre_eV": -8.09, "lower_mark_eV": -8.6, "upper_mark_eV": -7.8}, "P 3p": {"electrons_per_atom": 3.0, "centre_eV": null, "lower_mark_eV": null, "upper_mark_eV": -2.7}, "Se 4p": {"electrons_per_atom": 4.6, "centre_eV": -2.18, "lower_mark_eV": -6.0, "upper_mark_eV": -0.6}}, "shares_within_0.3_eV_of_the_valence_band_top_percent": {"Se 4p": 85, "P 3p": 4, "the rest": 11}, "shares_within_0.3_eV_of_the_conduction_band_bottom_percent": {"Se 4p": 46, "P 3p": 25, "the rest": 29}, "shares_of_the_highest_filled_state_percent": {"Se 4p": 88, "P 3p": 3, "the rest": 9}, "shares_of_the_lowest_empty_state_percent": {"Se 4p": 40, "P 3p": 29, "the rest": 31}}, "ground_state": {"method": "r²SCAN+rVV10", "program": "our DFT code", "energy_above_hull_meV_per_atom": 0, "magnetic_order": "none"}, "notes_on_the_results": {"notes": ["Part of P 3p lies far down, among the s bands, which pull its lower mark down to −13.1 eV, and can pull its centre too, which comes out at −6.17 eV, so neither is given as a value.", "The highest energy at which Cs 5p holds most of the states is −7.72 eV, and the next band begins 2.00 eV above that."]}, "run_times": {"this_property": ["Our DFT code, r²SCAN+rVV10 single point with density of states (44 atoms, 36 k-points, 128-point k-mesh for the density of states): 8.2 min on 16 vCPUs (Intel Xeon)."]}}